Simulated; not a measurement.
{"formula": "BaYMn2O5", "space_group": "P4/mmm", "property": "pair of antisites", "of": {"defect": "Mn and Y on each other's sites", "charge": 0}, "method": {"name": "r²SCAN+U (U = 1.7 eV on Mn) supercell, relaxed in a fixed cell", "program": "dft", "known_error": "It wasn't checked against measurement; in our tests larger cells changed it by up to 0.52 eV, and may change it by more where the two atoms aren't neighbours or leave their sites."}, "notes": ["Two nearby atoms of unlike elements, from among Ba, Mn and Y, were exchanged in an antiferromagnetic supercell of 72 atoms that repeats every 10.9 Å, and all atoms were relaxed in the fixed cell.", "The remaining notes are on the crystal's structure and ground state.", "A measured crystal that otherwise matches it is reported with a distortion to a lower symmetry, which the calculated one lacks.", "r²SCAN+U can choose the wrong magnetic order, or give one to a crystal that really has none."], "caution": "Some of these results are doubtful; see the notes after them.", "values": {"energy_to_exchange_two_nearby_atoms_eV": 2.24}, "structure": {"cell": {"a": 3.933, "c": 7.602}, "sites": [["Ba", "1a", 0, 0, 0], ["Y", "1b", 0, 0, 0.5], ["Mn", "2h", 0.5, 0.5, 0.2679], ["O", "1c", 0.5, 0.5, 0], ["O", "4i", 0, 0.5, 0.3153]], "relaxed_in": "r²SCAN+U (U = 1.7 eV on Mn)", "starting_structure": "a calculated one from the Materials Project"}, "ground_state": {"method": "r²SCAN+U", "program": "dft", "energy_above_hull_meV_per_atom": 0, "magnetic_order": "antiferromagnetic", "kind_of_order_is_decided_in_this_method": false}, "notes_on_the_results": {"notes": ["The cheapest pair is Mn–Y (3.29 Å), whose exchange takes 2.24 eV.", "The mean distance to the atoms that were nearest to each site goes from 2.01 to 2.14 Å with Y on Mn's site (5 O) and from 2.42 to 2.46 Å with Mn on Y's site (8 O, which end at 2.29 to 2.82 Å). Those atoms are each site's nearest before the swap, and needn't be so afterwards.", "The exchanged atoms' moments: Mn +4.4 μB, against +3.7 on its own site. Each is counted in a sphere whose size follows the atom's shortest bond, so part of a change can come from that.", "With a U, electrons can settle in several states. Those beside the swap weren't fully searched, and no start moved an electron between atoms, so a lower state may have been missed.", "The final run's finer k-points raised the swap's energy by 0.18 eV, which is included. A learned potential (PET-OMat) gave DFT its first guesses. It finds the crystal itself ready to distort, which may be its own error, so it didn't look for other minima, and one may be lower. Also relaxed: Ba–Y (3.80 Å), 0.74 eV higher. That comparison is only on the relaxation's coarser k-points. A further pair was relaxed only with that potential, which puts Ba–Mn (3.45 Å) higher, though it can misrank them.", "The remaining notes are on the crystal's structure and ground state.", "The Mn ions lie on a symmetry axis and, by a rough count from the net moment, may have their d level partly filled, and no run started from a Jahn–Teller distortion that alternates from ion to ion. So r²SCAN+U could have missed a gap that needs such a distortion, or an order of the orbitals or charges.", "The crystal comes out as a metal with its U, which suits insulators: a U favours moments, and an order of charges or orbitals that would open a gap can be missed."]}, "run_times": {"this_property": ["The learned potential PET-OMat, relaxations of a supercell with an antisite pair (72 atoms, 3 defect positions): 60 s on 16 vCPUs (AMD EPYC).", "r²SCAN+U relaxation in a fixed cell, 3 runs (72 atoms, 16 k-points, spin-polarised): from 54 s (5 steps) to 2.1 min (9 steps) on 16 vCPUs (AMD EPYC), summing to 4.8 min.", "r²SCAN+U single point, 4 runs (spin-polarised): from 13 s (9 atoms, 1,152 k-points) to 6.8 min (72 atoms, 144 k-points) on 16 vCPUs (AMD EPYC), summing to 14 min.", "r²SCAN+U single point (9 atoms, 128 k-points, spin-polarised): 14 s on 4 vCPUs (AMD EPYC).", "Together these used 5.4 vCPU-hours.", "Its runs, timed or not, include those on the perfect crystal."]}}